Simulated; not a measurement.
{"formula": "CsRb(IO3)2", "space_group": "Pm", "property": "refractive index and optical absorption", "method": {"name": "r²SCAN by independent particles, moved to HSE06's gap, without excitons, local fields, phonons or spin–orbit coupling", "program": "dft", "known_error": "In our tests on 54 crystals with direct gaps over 1.2 eV, it missed the refractive index measured below the gap by 3% on average, while Abbe numbers were about a quarter too high, and absorption near the edge was often only half the measured."}, "notes": ["Local fields, which are strong in a molecule or a molecular ion, would lower the index most along its bonds, and can halve the birefringence. If p, d or f levels of I form a band edge, spin–orbit coupling mixes them, which can shrink the spread between polarisations.", "Coordinates of k are in the reciprocal axes of the conventional cell.", "The remaining notes are on the crystal's structure and ground state.", "The gap in r²SCAN is typically 20 to 30% too narrow, by our tests."], "caution": "Some of these results are doubtful; see the notes after them.", "structure": {"cell": {"a": 4.601, "b": 6.536, "c": 6.546, "beta": 90.66}, "sites": [["Cs", "1a", 0, 0, 0], ["Rb", "1b", 0.01, 0.5, 0.4919], ["I", "1a", 0.4836, 0, 0.4845], ["I", "1b", 0.5243, 0.5, 0.9802], ["O", "1a", 0.0921, 0, 0.5153], ["O", "1b", 0.9154, 0.5, 0.0204], ["O", "2c", 0.4899, 0.2889, 0.8019], ["O", "2c", 0.518, 0.2143, 0.3098]], "relaxed_in": "r²SCAN", "starting_structure": "a calculated one from the Open Quantum Materials Database"}, "values": {"refractive_index_at_long_wavelengths": 1.86, "electronic_permittivity": 3.46, "refractive_index_at_589_nm": 1.91, "refractive_index_at_589_nm_by_polarisation": {"along c": 1.84, "along a": 1.91, "along b": 1.97}, "birefringence_at_long_wavelengths": 0.114, "birefringence_at_589_nm": 0.13, "abbe_number": 25, "onset_of_direct_absorption_at_1_per_μm_eV": 4.1, "onset_above_band_gap_eV": 0.04, "onset_of_direct_absorption_at_10_per_μm_eV": 4.69, "direct_absorption_at_589_nm_per_μm": 0, "efficiency_of_an_ideal_solar_cell_0.5_μm_thick_by_direct_absorption_percent": 0.0}, "ground_state": {"method": "r²SCAN", "program": "dft", "energy_above_hull_meV_per_atom": 3, "magnetic_order": "none"}, "notes_on_the_results": {"notes": ["Every transition is moved up by 0.77 eV, which makes the least direct gap 4.06 eV, as in HSE06. That is also its band gap.", "The transition across r²SCAN's least direct gap, at the zone-boundary point k = (0.5, 0, 0), is allowed: its Kane energy 2|p|²/m is 1.92 eV, as a mean over polarisations.", "Some polarisation reaches 1 per μm at 4.06 eV, and at 4.46 eV all of them do, a spread of 0.40 eV. The first polarisation lies along b and the last nearly perpendicular to the bc plane, 90° apart.", "Up to 11 eV, the mean ε₂, smoothed by 0.1 eV, has peaks of 3.1 at 5.4 eV and 3.6 at 8.8 eV.", "Spin–orbit coupling, which is left out, narrows the least direct gap by 0.08 eV, and may move the onsets by as much.", "The onsets share the error of HSE06's gap. In our tests on crystals other than halides to which it gave 4 to 6 eV, HSE06 missed 14 measured band gaps by 0.4 eV on average, nearly always too narrow, and 28 edges of absorption by as much, either way."]}, "run_times": {"this_property": ["HSE06 single point with band energies (10 atoms, 36 k-points, bands at 1 k-point): 23 s on 16 vCPUs (Intel Xeon).", "r²SCAN single point with independent-particle optics (10 atoms, 90 k-points, 45-point k-mesh for the optics, 83 bands, k·p interpolation between the k-points): 73 s on 4 vCPUs (Intel Xeon).", "r²SCAN single point with independent-particle optics (10 atoms, 90 k-points, 1 k-point for the optics, 19 empty bands): 21 s on 4 vCPUs (AMD EPYC).", "Together these used 12 vCPU-minutes."]}}